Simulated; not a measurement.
{"property": "binding of a point defect to a dislocation", "host": "GaP", "host_structure": "zinc-blende", "dislocation": "90° Shockley partial", "burgers_vector": "1/6⟨112⟩, 2.23 Å long", "line": "⟨110⟩", "glide_plane": "{111}", "core": "P core", "form": "glide set, with the double-period reconstruction", "defect": "interstitial Cu", "series": ["Interstitials at the 90° Shockley partial (P core; double period) in GaP, by defect", "Interstitial Cu at the dislocations of GaP, by dislocation"], "definition": "The defect's energy in the perfect crystal less that at its best place found at the core, each over the same cell without it, so that a positive value means attraction. The defect is defined by the atoms added and removed, and may take any shape. The main value has the Fermi level at the middle of each method's own gap, and on each side the charge that HSE06 makes stable there, among those found. The cores' own bands keep their filling.", "cell": "A periodic cell of 576 atoms, 15.4 Å long along the line, has two straight dislocations of opposite sign, joined by a ribbon of intrinsic stacking fault. Each lies 19 Å from the nearest other, and the cell was strained to cancel its mean stress, except along the line. The two cores are chemically unlike, and can carry opposite charges, which shifts each one's electrostatic potential. One dislocation takes the defect.", "method": "Plane-wave PAW DFT in our DFT code, at 0 K, with no vibrations or spin–orbit coupling. Every run has a cutoff of 330 eV (the middle of its fade, and below the program's default for many elements) and Gaussian smearing of 0.01 eV. r²SCAN relaxed the structures, at its own lattice. The values in HSE06 and a dielectric-dependent r²SCAN hybrid (10.7% exact exchange, which is 1/ε∞ in r²SCAN) are single points on those. Each supercell's energy follows our DFT code's search for lower electronic states, magnetic ones included. The reference is a perfect supercell of 576 atoms with the same length along the line. Forces are under 0.02 eV/Å, at the k-point (¼, ¼, ¼). Charged cells have Kumagai and Oba's correction, with r²SCAN's static permittivity (a mean of 11.4), and the two cells are aligned by the potential at the atoms farthest from the cores. A charge counts only where our own test finds its carriers bound to the defect, and not spread through the cell or along a core. A carrier that only a hybrid's own relaxation would trap is missed.", "search": "At the core the learned potential PET-MAD made 96 relaxations, from unlike hollows and other places and from random leaps. At each charge of the main search another learned potential relaxed 76 starts. In 256 more in all, the interstitial had changed places with a near atom. DFT relaxed 46 structures: the lowest of those, and at other charges its own lowest and some with a bond opened, and some for their likeness to the crystal's best, and some from forms that were found for like defects or in other cells. The perfect crystal was searched likewise, with 17 in DFT.", "known_errors": "This kind of calculation missed its small check against measurements. In Si, r²SCAN binds neutral O 44% and neutral B 90% more strongly than measured, and neutral Au 53% more weakly, though measurements average over sites. A weaker check of sites, mostly against images of nitride alloys, passed with 9 of 10: in eight cases in GaN, AlN and diamond (four from one experiment) r²SCAN puts the solute on the observed side of the core, as its size alone would, and in GaN it picks the dislocation that gathers more Al, but not the one that gathers more Mg. Binding energies in other hosts, and the charge levels, are unchecked. In 15 repeats, a cell with 1.8 times the atoms changed r²SCAN's binding by 0.025 eV (3%) on average, and by up to 0.08 eV (20%) for a charged dopant in GaAs. In 5, a longer line changed it by 0.016 eV (1%) on average. In 29 random cases, two searches from different seeds, one twice as wide and neither with exchanges of atoms, gave main values within 0.05 eV in 25. For a vacancy and an interstitial in SiC they differed by 0.6 and 0.7 eV (19 and 66%). In 6 cases the energy at some charge differed by over 0.1 eV, so the other charges and the levels are less sure. On 67 bindings in 14 semiconductors, r²SCAN in VASP differed by 0.024 eV (2%) on average, and at most by 0.18 eV (43%), for Cu in InP. That leaves out five in which VASP ended in another spin state, and those in which it gave no value. In 58 tests of r²SCAN, PBEsol and RPBE on small cells, these settings gave forces within 0.5% of those at 600 eV with the default cores.", "doubts": ["A charged defect's binding here includes the electrostatic potential of a charged line, which depends on the distance to the other core, and in a real crystal on its screening.", "Some of these results are doubtful; see the notes after them."], "charge": {"at_the_core": -1, "in_the_perfect_crystal": 1}, "binding_energy_eV": {"r²SCAN": 1.58, "HSE06": 1.22, "dielectric-dependent r²SCAN hybrid": 1.51}, "agreement": "All find attraction. They span 0.36 eV, or 25% of their mean size.", "by_charge": {"+3": {"r²SCAN at the core": "changes the other dislocation's bonds, probably by passing carriers to it", "r²SCAN in the perfect crystal": "leaves holes in a band"}, "+1": {"r²SCAN at the core": "3 P + 2 Ga at 2.25–2.50 Å, 0.0 μB", "r²SCAN in the perfect crystal": "4 P + 6 Ga at 2.39–2.79 Å, 0.0 μB", "binding_eV": {"r²SCAN": 0.15, "HSE06": 0.03}}, "0": {"r²SCAN at the core": "3 P + 2 Ga at 2.29–2.68 Å, 1.0 μB, and metastable, as freeing carriers to a band gains 0.39 eV", "r²SCAN in the perfect crystal": "4 P + 6 Ga at 2.39–2.79 Å, 1.0 μB"}, "−1": {"r²SCAN at the core": "3 P + 2 Ga at 2.23–2.60 Å, 0.0 μB", "r²SCAN in the perfect crystal": "3 P + 1 Ga at 2.17–2.33 Å, 0.0 μB", "binding_eV": {"r²SCAN": 3.12, "HSE06": 3.12}}, "−2": {"r²SCAN at the core": "3 P + 1 Ga at 2.17–2.31 Å, 1.0 μB", "r²SCAN in the perfect crystal": "not calculated"}, "−3": {"r²SCAN at the core": "3 P + 2 Ga at 2.21–2.73 Å, 0.0 μB", "r²SCAN in the perfect crystal": "leaves electrons in a band"}}, "charge_levels": {"about": "Transitions between the charges that count, in eV above the perfect crystal's valence edge, so with no shallow, hydrogen-like ones. HSE06 has only the charges that r²SCAN makes stable, or nearly so, in or near its gap, at the core or in the crystal. The core's are given only within the window in which the clean core stays neutral, as judged by the clean array's bands and by opening a bond to trap two carriers. Here it's narrowed by a deeper trap, which separate runs found by relaxing a guest's charged form without the guest.", "r²SCAN": {"crystal's_gap": 1.85, "in_the_perfect_crystal": {"+1/0": 1.69, "0/−1": 1.7}, "window": [0.45, 0.92], "at_the_core": {"−1/−3": 0.86}, "binding_eV_with_the_Fermi_level_at_the_window's_ends": [0.63, 1.69]}, "HSE06": {"crystal's_gap": 2.23, "in_the_perfect_crystal": {"+1/−1": 2.07}, "window": [0.52, 1.25], "at_the_core": {"−1/−3": 1.18}, "binding_eV_with_the_Fermi_level_at_the_window's_ends": [0.03, 1.62]}}, "by_place": {"about": "r²SCAN's binding at each unlike place that it relaxed, with the charge +1 there and in the perfect crystal. It leaves out 3 where the defect didn't hold that charge or the other dislocation changed, which may be lower.", "columns": ["x from the core's middle (Å)", "y", "the clean site's volume (% over the crystal's)", "nearest atoms", "binding (eV)"], "rows": [[2.2, 1.7, 4.7, "3 P + 2 Ga at 2.25–2.50 Å", 0.15], [-2.0, 1.7, 4.7, "3 P + 2 Ga at 2.26–2.71 Å", 0.1], [-0.2, 1.8, 4.1, "3 P + 3 Ga at 2.28–2.80 Å", 0.05], [1.3, 2.1, 4.0, "4 P + 2 Ga at 2.32–2.61 Å", -0.03], [0.3, 5.4, 3.4, "4 P + 5 Ga at 2.36–2.88 Å", -0.08], [-5.6, 2.3, 2.9, "4 P + 5 Ga at 2.38–2.90 Å", -0.1], [-1.0, -4.3, -3.4, "4 P + 5 Ga at 2.32–2.82 Å", -0.17]]}, "structures_in_r²SCAN": {"about": "Of the main states. Atoms are given in Å from the guest, with z along the line, and at the core y normal to {111}. The crystal's nearest neighbours are 2.36 Å apart. An interstitial's clean site is the six nearest atoms of the clean cell. A Löwdin charge depends on its basis, and suits only a comparison of the two places.", "clean_core": {"period_ang": 7.71, "in_7.71_ang_of_line": {"rings_of_3_4_5_or_7_atoms": {"5": 4, "7": 8}, "atoms_without_their_four_usual_neighbours": {"P bonded to 3 Ga and 1 P": 4}}, "shortest_and_longest_bonds_ang": {"Ga–P": [2.29, 2.49], "P–P": [2.25, 2.25]}, "least_and_greatest_bond_angle_deg": [93, 133]}, "at_the_core": {"ang_from_the_core's_middle": 2.0, "side": "away from the extra half-plane (stretched)", "clean_site's_Voronoi_volume_percent_over_the_crystal's": 3.4, "electron's_potential_energy_at_the_clean_site_over_the_far_atoms'_eV": -0.65, "nearest_atoms": "3 P + 2 Ga at 2.23–2.60 Å", "host_atoms_that_moved_over_0.3_bonds": 5, "Lowdin_charge_e": 0.81, "moment_added_to_the_cell_muB": 0.0, "charge_correction_eV": 0.07, "atoms": ["Cu 0.00 0.00 0.00", "P 1.72 -1.37 0.37", "P -1.14 -1.45 -1.33", "P -1.56 1.63 0.48", "Ga -2.31 -0.73 0.64", "Ga 0.97 2.37 0.47", "P 2.10 1.69 -1.55", "Ga 2.76 -0.63 -1.61", "Ga 2.70 -0.56 2.29", "P 2.19 1.77 2.42", "Ga -2.11 -0.58 -3.22", "Ga -2.70 2.54 -1.43", "P -2.11 -1.56 3.02", "P -1.58 1.75 -3.35", "Ga 1.82 -3.72 0.46", "Ga -1.31 -3.75 -1.40"]}, "in_the_perfect_crystal": {"nearest_atoms": "4 P + 6 Ga at 2.39–2.79 Å", "host_atoms_that_moved_over_0.3_bonds": 0, "Lowdin_charge_e": 0.88, "moment_added_to_the_cell_muB": 0.0, "charge_correction_eV": 0.06, "atoms": ["Cu 0.00 0.00 0.00", "P 0.00 -2.39 0.00", "P 2.26 0.80 0.00", "P -1.13 0.80 -1.95", "P -1.13 0.80 1.95", "Ga 2.28 -1.61 0.00", "Ga -1.14 -1.61 -1.97", "Ga 1.14 1.61 -1.97", "Ga -1.14 -1.61 1.97", "Ga 1.14 1.61 1.97", "Ga -2.28 1.61 0.00"]}}, "notes_on_the_results": {"doubts": ["Atoms over two bonds from the defect moved by up to 1.3 Å, so the core has shifted or been rebuilt, and the value holds for one defect in each 15 Å of line.", "In r²SCAN the clean cell would itself take up charge at that Fermi level, so the neutral line isn't the true reference there."]}, "run_times": ["r²SCAN relaxation of the host alone in the dipole's cell, with a search for lower electronic states, in our DFT code (576 atoms): 44 s on one H200.", "a search of a defect's sites and shapes, with the learned potential PET-MAD, 2 runs (576 atoms): 351 to 628 s each on 16 vCPUs (AMD EPYC).", "r²SCAN relaxation of the defect in the dipole's cell, with a search for lower electronic states, in our DFT code, 46 runs (577 atoms): 55 to 347 s each on one H100.", "relaxations with a learned potential, and not DFT, 17 runs (577 atoms): 4 to 28 s each on one shared H100.", "r²SCAN relaxation of the host after the guest has left, in the dipole's cell, with a search for lower electronic states, in our DFT code, 6 runs (576 atoms): 54 to 346 s each on one H100.", "HSE06 single point of the defect in the dipole's cell, with a search for lower electronic states, in our DFT code, 4 runs (577 atoms): 109 to 116 s each on one H100.", "HSE06 single point of the host alone in the dipole's cell, with a search for lower electronic states, in our DFT code (576 atoms): 79 s on one H200.", "r²SCAN relaxation of carriers that the clean core traps, in the dipole's cell, with a search for lower electronic states, in our DFT code, 2 runs (576 atoms): 50 to 233 s each on one H100.", "HSE06 single point of carriers that the clean core traps, in the dipole's cell, with a search for lower electronic states, in our DFT code (576 atoms): 93 s on one H100.", "dielectric-dependent r²SCAN hybrid single point of the defect in the dipole's cell, with a search for lower electronic states, in our DFT code (577 atoms): 138 s on one H100.", "dielectric-dependent r²SCAN hybrid single point of the host alone in the dipole's cell, with a search for lower electronic states, in our DFT code (576 atoms): 105 s on one H200.", "r²SCAN relaxation of the host alone in the perfect supercell, with a search for lower electronic states, in our DFT code (576 atoms): 35 s on one H200.", "r²SCAN relaxation of the defect in the perfect supercell, with a search for lower electronic states, in our DFT code, 17 runs (577 atoms): 55 to 110 s each on one H100.", "HSE06 single point of the defect in the perfect supercell, with a search for lower electronic states, in our DFT code, 3 runs (577 atoms): 108 to 146 s each on one H100.", "HSE06 single point of the host alone in the perfect supercell, with a search for lower electronic states, in our DFT code (576 atoms): 79 s on one H200.", "dielectric-dependent r²SCAN hybrid single point of the defect in the perfect supercell, with a search for lower electronic states, in our DFT code (577 atoms): 135 s on one H100.", "dielectric-dependent r²SCAN hybrid single point of the host alone in the perfect supercell, with a search for lower electronic states, in our DFT code (576 atoms): 112 s on one H200."]}